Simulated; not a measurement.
{"formula": "NiGaCr4S8", "space_group": "F-43m", "property": "lattice thermal conductivity", "of": {"temperature_K": 300}, "method": {"name": "the phonons' Boltzmann equation with three-phonon, four-phonon and isotope scattering but none by spins, and wave-like tunnelling between branches, on forces from r²SCAN", "program": "The DFT code, phono3py 4.13 and FourPhonon 1.3, with our own scripts for the force constants", "known_error": "In our test of r²SCAN near 300 K on 44 crystals that are bonded in three dimensions, it lay typically 13% above single crystals' measured values and 50% above polycrystals', and one in ten was off by a factor of 2. None of those was a metal or a magnet, or held hydrogen."}, "notes": ["The conductivity is a mean over directions, for the perfect lattice as it is at 0 K, whether or not that survives to this temperature.", "The force constants were fitted to the forces in 28 randomly displaced supercells, with Born charges found by perturbation theory with PBEsol+U, on the crystal as relaxed in that, with a U of 2.8 eV on Cr and 6.2 eV on Ni.", "The strongest bonds set the cubic forces' share, which says little of a loosely held atom.", "The carriers' medians are weighted by the heat that each mode carries, and that of the free path needn't be the product of the other two. These medians follow whichever modes still carry the heat, so more scattering can raise them.", "Branches are counted from the lowest at each wavevector.", "The phonons' mesh has 729 wavevectors, and a listed mode's share of the heat is that of all its equivalent wavevectors together. The modes nearest Γ also stand for the longer waves that the mesh misses, so their shares, and those of the lowest frequencies, depend on the mesh.", "Tunnelling between branches is in the conductivity, and is left out of the shares of the heat and of the medians.", "The grains' walls are taken to scatter every phonon.", "The crystal is taken as perfectly ordered, and any mixing of its elements on one kind of site, as in a solid solution, would usually lower the conductivity, and greatly if their masses differ widely.", "An element's sites are numbered in the order in which the structure lists them.", "The heat capacity and the diffusivity too are the vibrations' alone.", "Wavevectors q are in the reciprocal axes of the conventional cell.", "The remaining notes are on the crystal's structure and ground state.", "r²SCAN's large moments can open a gap in a chalcogenide or pnictide of Fe, Co or Ni that is really a metal, as FeSe is, though a real gap may also be over twice as wide.", "r²SCAN can choose the wrong magnetic order, or give one to a crystal that really has none."], "caution": "The crystal's structure or ground state is in some doubt; see the notes after the results.", "structure": {"cell": {"a": 9.891}, "sites": [["Ni", "4a", 0, 0, 0], ["Ga", "4c", 0.25, 0.25, 0.25], ["Cr", "16e", 0.6306, 0.6306, 0.6306], ["S", "16e", 0.384, 0.384, 0.384], ["S", "16e", 0.87, 0.87, 0.87]], "relaxed_in": "r²SCAN", "starting_structure": "a guess, made by putting other elements into another crystal's structure, and relaxing or resizing it with learned potentials"}, "values": {"conductivity_W_per_m_K": 15, "isotopically_pure_conductivity_W_per_m_K": 15, "conductivity_in_100_nm_grains_W_per_m_K": 7.2, "frequency_below_which_heat_is_carried_in_100_nm_grains_cm-1": {"50%": 88, "90%": 183}, "percent_of_heat_by_the_lowest_three_branches_in_100_nm_grains": 68, "lattice_thermal_diffusivity_mm2_per_s": 7.2, "isochoric_heat_capacity_MJ_per_m3_K": 2.1, "heat_carriers": {"median_free_path_nm": 120, "median_speed_km_per_s": 3.3, "median_lifetime_ps": 28, "percent_of_heat_capacity_that_carries_half_the_heat": 0.84}, "frequency_below_which_heat_is_carried_cm-1": {"50%": 64, "90%": 153}, "percent_of_heat_by_frequency_cm-1": {"0 to 40": 19, "40 to 60": 28, "60 to 80": 20, "80 to 100": 12, "100 to 120": 7, "120 to 140": 3, "140 to 160": 4, "160 to 180": 3, "180 to 200": 1, "over 200": 4}, "percent_of_heat_by_branch": {"1": 26, "2": 30, "3": 27, "4": 2, "5": 2, "6": 0, "7 to 42": 13}, "modes_that_carry_the_most_heat": [{"branch": 3, "at": "q = (1/9, 1/9, 1/9)", "equivalent_wavevectors": 8, "frequency_cm-1": 41, "speed_km_per_s": 6.2, "lifetime_ps": 95, "percent_of_heat": 8.2}, {"branch": 1, "at": "q = (1/9, 1/9, 1/9)", "equivalent_wavevectors": 8, "frequency_cm-1": 21, "speed_km_per_s": 3.3, "lifetime_ps": 170, "percent_of_heat": 4.1}, {"branch": 2, "at": "q = (1/9, 1/9, 1/9)", "equivalent_wavevectors": 8, "frequency_cm-1": 21, "speed_km_per_s": 3.3, "lifetime_ps": 170, "percent_of_heat": 4.1}, {"branch": 2, "at": "q = (2/9, 0, 0)", "equivalent_wavevectors": 6, "frequency_cm-1": 25, "speed_km_per_s": 3.4, "lifetime_ps": 200, "percent_of_heat": 3.6}, {"branch": 1, "at": "q = (2/9, 0, 0)", "equivalent_wavevectors": 6, "frequency_cm-1": 25, "speed_km_per_s": 3.4, "lifetime_ps": 200, "percent_of_heat": 3.6}, {"branch": 1, "at": "q = (1/3, 1/9, 1/9)", "equivalent_wavevectors": 24, "frequency_cm-1": 41, "speed_km_per_s": 3.2, "lifetime_ps": 72, "percent_of_heat": 3.6}, {"branch": 3, "at": "q = (2/9, 0, 0)", "equivalent_wavevectors": 6, "frequency_cm-1": 46, "speed_km_per_s": 5.9, "lifetime_ps": 61, "percent_of_heat": 3.4}, {"branch": 3, "at": "q = (1/3, 1/9, 1/9)", "equivalent_wavevectors": 24, "frequency_cm-1": 75, "speed_km_per_s": 5.6, "lifetime_ps": 22, "percent_of_heat": 3.4}], "heat_capacity_weighted_anharmonic_linewidth_percent_of_frequency": 0.61, "cubic_forces_at_classical_thermal_displacements_percent_of_harmonic": 17, "four_phonon_percent_of_heat_carrying_phonons_scattering": 6, "tunnelling_percent_of_conductivity": 1}, "ground_state": {"method": "r²SCAN", "program": "dft", "energy_above_hull_meV_per_atom": 0, "magnetic_order": "antiferromagnetic"}, "notes_on_the_results": {"notes": ["The forces are those of the antiferromagnetic state that was calculated, at 0 K. Its spins then have less symmetry than the crystal, so the fit averages the force constants over their domains, and misses the harmonic forces by 7.7%. Heat that the spins carry is left out, and so is their scattering of phonons. That scattering would lower the lattice's part, above all where the spins are disordered. In our test at 300 K, MnF₂, MnO and MnTe, and NiO and Fe₂O₃ with a U, came out at 0.7 to 1.4 times their measured conductivities, but Cr₂O₃ at 3.4 times.", "The conductivity would be 7% higher without four-phonon scattering, and 1% lower in the relaxation-time approximation.", "Our own correction for the longest sound waves, which phono3py's mesh samples poorly, gives 13% of the conductivity.", "By the fitted force constants, the lowest optical mode at Γ is 130 cm⁻¹, with 41% of its kinetic energy on Ga, 29% on Cr and 27% on S (15% on S1 and 12% on S2); and the lowest mode of the waves that double the cell, at L, is 78 cm⁻¹, moving the atoms mostly across the wavevector, with 44% of its kinetic energy on S (24% on S2 and 20% on S1) and 41% on Cr. A mode can be low because its atoms are heavy, so these shares needn't show which atom is held most loosely.", "A separate calculation of its harmonic spectrum, by frozen waves, found no imaginary mode at its own wavevectors.", "The remaining notes are on the crystal's structure and ground state.", "In its magnetic order, a distortion strains the crystal by up to 2.0% and shifts atoms by up to 0.08 Å, which is averaged out in the structure that is given."]}, "run_times": {"this_property": ["Drawing of randomly displaced supercells: 2 s on 4 vCPUs (AMD EPYC).", "r²SCAN single point, 32 runs (spin-polarised): from 47 s (84 atoms, 4 k-points) to 11 min (140 atoms, 12 k-points) on 16 vCPUs (AMD EPYC), summing to 91 min.", "PBEsol+U single point, 2 runs (28 atoms, 36 k-points, spin-polarised): 21 to 26 s each on 4 vCPUs (AMD EPYC).", "PBEsol+U single point, 2 runs (28 atoms, spin-polarised): 20 s (96 k-points) and 25 s (128 k-points) on 16 vCPUs (AMD EPYC).", "PBEsol+U search for the lowest filling of the orbitals (28 atoms, 8 k-points, spin-polarised, light settings): 86 s on 4 vCPUs (AMD EPYC).", "PBEsol+U relaxation (28 atoms, 36 k-points, spin-polarised, 6 steps): 21 s on 16 vCPUs (AMD EPYC).", "PBEsol+U single point with band energies, 2 runs (28 atoms, 96 k-points, spin-polarised): 22 s (bands at 6 k-points) and 32 s (bands at 40 k-points) on 16 vCPUs (AMD EPYC).", "PBEsol+U DFPT permittivity and Born charges with their ground state (28 atoms, 64 k-points, 240-point k-mesh for the field's response in a reduced basis, spin-polarised): 11 min on 32 vCPUs (Intel Xeon).", "phono3py and FourPhonon, phonon Boltzmann transport with three-phonon scattering and randomly sampled four-phonon processes, after a fit of force constants to given forces (14 atoms, 729 three-phonon q-points): 2.5 min on 16 vCPUs (AMD EPYC).", "Together these used 31 vCPU-hours."]}}